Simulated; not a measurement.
{"formula": "ScIr", "space_group": "Pm-3m", "property": "relaxed structure and ground state", "method": {"name": "MS2", "program": "VASP 6.6.1", "in_general": "The crystal is relaxed with density functional theory in VASP, a plane-wave PAW code, using MS2, a meta-GGA functional, with spin. DFT starts from a learned potential's guess (PET-MAD or PET-OMat) where that lies near the starting structure, and from the starting structure too where the guess goes far. A few collinear magnetic orders are tried wherever a moment survives, and the relaxation keeps the starting symmetry unless such an order lowers it. All this is at 0 K, for perfectly ordered crystals, without zero-point energy, spin–orbit coupling, a Hubbard U or long-range dispersion forces. VASP gives the energies, forces and stresses, and our own optimiser moves the atoms and the cell, with the stress corrected for the finite cutoff. In our tests, runs on one structure settled in states up to 0.17 eV per atom apart, and volumes were up to 8% too small."}, "structure": {"cell": {"a": 3.201}, "sites": [["Sc", "1a", 0, 0, 0], ["Ir", "1b", 0.5, 0.5, 0.5]], "relaxed_in": "MS2", "starting_structure": "a measured one from the Crystallography Open Database", "before_relaxation": {"space_group": "Pm-3m", "cell": {"a": 3.206}, "sites": [["Sc", "1a", 0, 0, 0], ["Ir", "1b", 0.5, 0.5, 0.5]]}}, "values": {"volume_Å3_per_atom": 16.4, "density_g_per_cm3": 12.0, "formation_energy_eV_per_atom": -0.972, "band_gap_eV": 0.0, "magnetic_order": "none"}, "measured": ["Measured at an unlisted temperature: a = 3.206 Å (Transactions of the Metallurgical Society of AIME 224, 1082, 1962; COD 1537629). The relaxed volume is 0.5% smaller."], "notes_on_the_results": {"notes": ["Relaxed ScIr: space group Pm-3m, 2 atoms in the primitive cell, 16.40 Å³ per atom, 12.00 g/cm³", "Neighbours: Sc has 8 Ir at 2.77 Å and 6 Sc at 3.20 Å. Ir has 8 Sc at 2.77 Å and 6 Ir at 3.20 Å.", "Formation energy: −0.972 eV per atom, from hcp Sc (space group P6_3/mmc, ferromagnetic in MS2, unlike the real metal) and fcc Ir (space group Fm-3m).", "Magnetism: no moments. No lower state came from starting with parallel spins.", "Band gap (MS2): none, as the valence and conduction bands overlap, by at least 0.61 eV. The density of states at the Fermi level, averaged over about 0.1 eV, is 0.19 per eV per atom."]}, "run_times": {"this_calculation": ["VASP, MS2 single point, 3 runs (2 atoms, light settings): from 16 s (128 k-points, spin-polarised) to 31 s (1,372 k-points, spin-polarised) on 4 vCPUs (AMD EPYC), summing to 69 s.", "The learned potential PET-OMat, finite-difference Hessian to precondition DFT's relaxation, 2 runs (2 atoms): 4 to 6 s each on 4 vCPUs.", "VASP, MS2 relaxation, 2 runs (2 atoms, 3 steps): 64 s (1,372 k-points) and 2.1 min (3,456 k-points) on 4 vCPUs (AMD EPYC).", "VASP, MS2 single point with band energies (2 atoms, 1,372 k-points, bands at 526 k-points): 2.8 min on 4 vCPUs (AMD EPYC).", "Together these used 29 vCPU-minutes."]}}